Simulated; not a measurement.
{"formula": "ThMgIr4", "space_group": "F-43m", "property": "plasma frequency and Fermi velocity", "method": {"name": "r²SCAN", "program": "The DFT code and BoltzTraP2 26.3.1", "known_error": "In our tests on 28 metals, its plasma frequencies missed the measured ones by 13% in the median and were mostly too high, most of all in the magnets Fe and FeSn, at 1.7 and 2.6 times the measured."}, "notes": ["BoltzTraP2 interpolated the bands from 73 irreducible k-points. The sums over the Fermi surface are at 300 K, without spin–orbit coupling. The plasma frequency is Drude's, unscreened. All electrons are taken to have one mean free path λ, which isn't calculated. Correlations that make electrons heavier are left out."], "values": {"plasma_frequency_eV": 2.42, "rms_fermi_velocity_1e5_m_per_s": 2.6, "resistivity_times_mean_free_path_1e-16_ohm_m2": 25.5}, "structure": {"cell": {"a": 7.528}, "sites": [["Th", "4a", 0, 0, 0], ["Mg", "4c", 0.25, 0.25, 0.25], ["Ir", "16e", 0.624, 0.624, 0.624]], "relaxed_in": "r²SCAN", "starting_structure": "a calculated one from the Open Quantum Materials Database"}, "ground_state": {"method": "r²SCAN", "program": "dft", "energy_above_hull_meV_per_atom": 0, "magnetic_order": "none"}, "notes_on_the_results": {"notes": ["On their own k-mesh, these sums have 0.59 states per eV and atom at the Fermi level."]}, "run_times": {"this_property": ["r²SCAN single point with band energies, 3 runs (6 atoms, 432 k-points): from 11 s (bands at 35 k-points) to 36 s (bands at 320 k-points) on 4 vCPUs (Intel Xeon), summing to 59 s.", "BoltzTraP2, band interpolation and Boltzmann transport, 2 runs (6 atoms, 5 bands): 4 s (35 irreducible k-points) and 4 s (73 irreducible k-points) on 4 vCPUs (AMD EPYC).", "Together these used 4.5 vCPU-minutes."]}}